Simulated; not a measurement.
{"formula": "Sr2GaSbO6", "space_group": "I4/m", "property": "point defect", "of": {"defect": "Li on Sr's site"}, "method": {"name": "r²SCAN supercell at one k-point, searched from several starting structures in PBEsol, corrected for its size, and set against HSE06's band edges", "program": "VASP 6.6.1, with our DFT code for the band edges and the permittivity, and pydefect 0.10.1 for the correction", "known_error": "Twenty-four acceptors' levels were 0.26 eV from measured ones on average, and mostly too deep, and localised holes were up to 0.8 eV too deep; formation energies were 0.5 eV off for Schottky and Frenkel pairs, nearly all in halides, and a like calculation of neutral oxygen vacancies was 0.8 eV off."}, "notes": ["Charges from +3 to −1 were calculated, in a supercell of 60 atoms whose images lie 9.6 Å apart. There, at one mean-value k-point, away from Γ, VASP relaxed 16 defect structures with PBEsol, and then, with r²SCAN, the best at each charge that the defect held. A relaxation stops, often at its first step in the second functional, once it is predicted to gain under 4 meV more in the first or 8 meV in the second, and that gain is counted. One that runs out of steps may have up to 50 meV left. The size correction (after Kumagai and Oba) uses a static permittivity of 17.3 to 17.6 by axis.", "O₂ is taken as no richer than at 1000 K and 1 bar, and all else is at 0 K.", "This Li has no valence electron left to give once the defect's charge is −1, so at +1 the further holes are on the host's atoms. Only the nearest neighbours are listed, so longer bonds may be left out. HSE06 often makes so wide a gap too narrow, by a few tenths of an eV or, in the widest, by over 2 eV, so levels may lie further from one edge or both than is given, and one just inside the true gap may be missed. The edges' error also passes into the formation energies of charged states, and of those with a shallow or localised carrier.", "The remaining notes are on the crystal's structure and ground state.", "The gap in r²SCAN is typically 20 to 30% too narrow, by our tests."], "caution": "Some of these results are doubtful; see the notes after them.", "structure": {"cell": {"a": 5.535, "c": 7.961}, "sites": [["Sr", "4d", 0, 0.5, 0.25], ["Ga", "2a", 0, 0, 0], ["Sb", "2b", 0, 0, 0.5], ["O", "4e", 0, 0, 0.2513], ["O", "8h", 0.2151, 0.2847, 0]], "relaxed_in": "r²SCAN", "starting_structure": "a calculated one from the Materials Project"}, "values": {"host_band_gap_eV": 3.23, "stable_charges": [1, 0, -1], "further_charges_may_be_stable": true, "transition_levels": [{"charges": "+1/0", "above_valence_band_eV": null, "below_conduction_band_eV": null}, {"charges": "0/-1", "above_valence_band_eV": 0.8, "below_conduction_band_eV": 2.44, "kind": "hole localised at the defect"}], "formation_energy_with_fermi_level_at_valence_band_top_eV": {"+1": 3.07, "0": 3.07, "-1": 3.87}, "formation_energy_with_fermi_level_in_mid_gap_eV": 2.25, "growth_for_these_energies": {"favours_the_defect": "most", "chemical_potentials_from_elements_at_0_K_eV": {"Li": -2.77, "Sr": -5.22}, "in_equilibrium_with": ["O₂ gas at 1000 K and 1 bar", "solid Sr₂Sb₂O₇ from the Materials Project", "solid LiGaO₂ from the Materials Project"]}, "unpaired_electrons": {"+1": 0, "0": 1, "-1": 0}, "capture_of_a_carrier": {"charge_before": 0, "captures": "electron", "zero_phonon_line_eV": 2.44, "relaxation_energy_eV": 1.0, "mean_phonon_energy_meV": 55, "huang_rhys_factor": 18.2, "classical_barrier_to_nonradiative_capture_eV": 0.52, "emission_peak_if_radiative_eV": 1.44, "emission_width_at_300_K_eV": 0.62}}, "ground_state": {"method": "r²SCAN", "program": "our DFT code", "energy_above_hull_meV_per_atom": 0, "magnetic_order": "none"}, "notes_on_the_results": {"notes": ["Aligned by the mean electrostatic potential, HSE06's valence-band top lies 0.84 eV below r²SCAN's, and its conduction-band bottom 0.22 eV above r²SCAN's, whose gap is 2.18 eV with the supercell's settings. These values leave out spin–orbit coupling, which hardly changes the ground state's gap. Unless it is said below, a deep level stays put while those edges move, so its depth changes by that edge's shift.", "The level (+1/0) isn't settled, since if the localised hole comes out too deep, it comes out too near the valence band. The crossing (+1/−1) doesn't depend on that, and lies 0.40 eV above the valence-band top. At the level (0/−1) the hole is localised on a single O (one with 1 Ga, 1 Sb and 3 Sr neighbours). Its energy is taken from the orbital that it empties, in the distorted cell with that orbital filled, since r²SCAN would spread it out, and moves with the valence-band top from r²SCAN to HSE06.", "At a charge of −1, it has 6 O at 2.11 to 3.16 Å, where Sr had 12 O at 2.61 to 2.99 Å (of which 6 O are now 2.96 to 3.56 Å away), and lies 0.8 Å off the site. At a charge of +1, it has 7 O at 2.07 to 2.90 Å, where Sr had 12 O at 2.61 to 2.99 Å (of which 5 O are now 2.98 to 3.44 Å away), and lies 0.6 Å off the site, and one O atom has moved 1.4 Å off its site, and two O have formed a bond of 1.52 Å. At a charge of 0 the defect has the localised hole. 70% of its orbital is on one O, with 9% on another O nearby. The first O's bond to Ga, of 1.94 Å, lengthens by 0.10 Å, its bond to Sb, of 1.95 Å, lengthens by 0.09 Å, and its 3 bonds to Sr, of 2.58 to 2.95 Å, lengthen by between 0.01 and 0.10 Å. Farther out, one O at 2.75 Å moves most, by 0.16 Å.", "At a charge of 0 the defect can capture an electron from the conduction-band bottom, which frees 2.44 eV. The atoms then move, by 2.3 amu^½ Å in mass-weighted distance, and give 1.00 eV to phonons, so the emission peaks at 1.44 eV. Of that relaxation, 0.42 eV is the correction for the cell's size, mostly for the ions' polarisation beyond it. The motion and its forces are only those within the cell. By the forces that set off that motion, the phonons' mean energy is 55 meV, and so the Huang–Rhys factor is 18. That makes the band 0.55 eV wide at half its height in the cold, and 0.62 eV at 300 K. The two states' parabolas cross 0.52 eV up, which is the classical barrier to capture without light. Any error in HSE06's gap passes into these energies. Stiff modes rule the phonons' mean energy, so the Huang–Rhys factor is a lower bound. In our tests in GaN, this method's emission peaks were 0.15 to 0.9 eV too low.", "These further numbers aren't settled. A state at a charge of +2 isn't counted, since this method can't put a further, loosely held hole on the same footing as the trapped first one. If it is counted, then by r²SCAN's own states, at +2, +1 and −1, without the trapped one, (+2/−1) lies 0.44 eV above the valence-band top.", "By this method a hole also traps itself in the perfect crystal, by 0.35 eV, so no more than the rest of its depth binds it to the defect.", "These numbers aren't settled, and are only for information. Counted from the valence-band top, the runs put the level (+1/0) at 0.00 eV."]}, "run_times": {"this_property": ["Our DFT code, HSE06 single point with band energies (10 atoms, 4×4×4 k-mesh, bands at 2 k-points): 12 s on 16 vCPUs (AMD EPYC).", "Our DFT code, r²SCAN single point with band energies (10 atoms, 6×6×6 k-mesh, bands at 4 k-points): 12 s on 4 vCPUs (Intel Xeon Platinum 8259CL).", "Our DFT code, r²SCAN DFPT Γ-point phonons, permittivity and Born charges with their ground state (10 atoms, 5×5×5 k-mesh, further k-points of its own for the field's response): 45 s on 4 vCPUs (AMD EPYC 9R45).", "pydefect, finite-size charge corrections, 33 runs: 2 to 4 s each on 4 vCPUs, summing to 87 s.", "Its runs, timed or not, include those on the perfect crystal, and any on an element, but not those behind its hull of competing phases."]}}